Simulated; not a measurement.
{"formula": "Ti2Fe2CoPtAl2", "space_group": "P-4m2", "property": "plasma frequency and Fermi velocity", "method": {"name": "r²SCAN", "program": "The DFT code and BoltzTraP2 26.3.1", "known_error": "In our tests on 28 metals, its plasma frequencies missed the measured ones by 13% in the median and were mostly too high, most of all in the magnets Fe and FeSn, at 1.7 and 2.6 times the measured."}, "notes": ["BoltzTraP2 interpolated the bands from 432 irreducible k-points. The sums over the Fermi surface are at 300 K, without spin–orbit coupling, averaged over magnetic domains. The plasma frequency is Drude's, unscreened. All electrons are taken to have one mean free path λ, which isn't calculated. Correlations that make electrons heavier are left out.", "These are the figures of the magnetic order that is given, and can change much with that order.", "The remaining notes are on the crystal's structure and ground state.", "r²SCAN puts the magnetic metals Cr, Fe and Co too low in energy beside many of their compounds, so one that has been made can seem unstable, most of all where that element is among its competing phases.", "r²SCAN can give a metal moments that are too large, or that the real one lacks, and can choose the wrong order."], "caution": "The crystal's structure or ground state is in some doubt; see the notes after the results.", "values": {"plasma_frequency_eV": 3.44, "rms_fermi_velocity_1e5_m_per_s": 4.24, "resistivity_times_mean_free_path_1e-16_ohm_m2": 18.7, "lowest_plasma_frequency_eV": 3.11, "highest_plasma_frequency_eV": 4.02, "resistivity_times_mean_free_path_along_best_axis_1e-16_ohm_m2": 14.5, "resistivity_times_mean_free_path_along_worst_axis_1e-16_ohm_m2": 21.8}, "structure": {"cell": {"a": 4.172, "c": 5.987}, "sites": [["Ti", "2g", 0, 0.5, 0.2366], ["Fe", "1a", 0, 0, 0], ["Fe", "1c", 0.5, 0.5, 0.5], ["Co", "1b", 0.5, 0.5, 0], ["Pt", "1d", 0, 0, 0.5], ["Al", "2g", 0, 0.5, 0.7585]], "relaxed_in": "r²SCAN", "starting_structure": "a calculated one from the Open Quantum Materials Database"}, "ground_state": {"method": "r²SCAN", "program": "dft", "energy_above_hull_meV_per_atom": 9, "magnetic_order": "antiferromagnetic"}, "notes_on_the_results": {"notes": ["The plasma frequency is 3.11 eV in the ab plane and 4.02 along c, with a root mean square of 3.44. On their own k-mesh, these sums have 0.33 states per eV and atom at the Fermi level.", "The resistivity times λ is 21.8 × 10⁻¹⁶ Ω m² in the ab plane and 14.5 along c, with a harmonic mean of 18.7.", "The remaining notes are on the crystal's structure and ground state.", "In its magnetic order, a distortion strains the crystal by up to 0.9%, which is averaged out in the structure that is given."]}, "run_times": {"this_property": ["r²SCAN single point with band energies, 5 runs (16 atoms, 432 k-points, spin-polarised): from 63 s (bands at 75 k-points) to 2.2 min (bands at 320 k-points) on 16 vCPUs (AMD EPYC), summing to 8.6 min.", "BoltzTraP2, band interpolation and Boltzmann transport, 3 runs (16 atoms, 18 bands): from 7 s (75 irreducible k-points) to 7 s (432 irreducible k-points) on 4 vCPUs (Intel Xeon), summing to 21 s.", "Together these used 2.3 vCPU-hours."]}}